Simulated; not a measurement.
{"series": "surface segregation, as the face changes (dopant: Mg; its sublattice: cation sites; crystal: GaN; cover: H)", "what_changes": "the face", "about": "These values are gathered from the members' own records, and the series may have further members that aren't given here. A pair of members is compared in the methods that have both. The methods disagree on it if two put it in opposite orders, each by more than any stated margin, and it's otherwise too close to tell if one is within that margin. Signs are counted likewise. A percentage is null where the mean size is within the margin. Agreement between methods doesn't show that they're right.", "quantities": [{"quantity": "the segregation energy from a deep layer to the lowest site in the outermost layer of the atoms that it replaces, with any cover left in place, in eV", "methods_and_checks": ["Plane-wave PAW DFT on slabs in the DFT code, with no zero-point terms. The structures were relaxed with r²SCAN+rVV10, and any other method is a single point on those. This sort of step missed our check against measurements. Against 6 measured segregation enthalpies on Si(001) and Ge(001), r²SCAN+rVV10 was off by 0.29 eV on average (53% of their mean size), and too low in 4. On the same structures the error was 0.30 eV (53%) in HSE06-D3(BJ), 0.26 eV (47%) in rev-vdW-DF2, 0.28 eV (51%) in RPBE. Of 9 differences over 0.3 eV between those cases, r²SCAN+rVV10 had the right sign in 8, and was off by 0.39 eV (72%) on average. The references are all one laboratory's, from growth that may not have reached equilibrium, and no compound was checked. RPBE has no dispersion term, so can put a state that dispersion binds, as it does a large adsorbed molecule, far too high. The methods' agreement is therefore also counted without it. "], "members": [{"member": "(000-1), with one top atom in four uncovered", "note": "Its own record lists a doubt. The program warned of one of its states in HSE06-D3(BJ).", "r²SCAN+rVV10": -0.58, "HSE06-D3(BJ)": -1.03, "rev-vdW-DF2": -0.3, "RPBE": -0.27}, {"member": "(0001), with one top atom in four uncovered", "note": "Its own record lists a doubt.", "r²SCAN+rVV10": -0.33, "HSE06-D3(BJ)": -0.29, "rev-vdW-DF2": -0.32, "RPBE": -0.24}, {"member": "(0001)-2×2 with N adatoms", "note": "Its own record lists a doubt.", "r²SCAN+rVV10": -0.83, "HSE06-D3(BJ)": -1.36, "rev-vdW-DF2": -0.39, "RPBE": -0.31}], "agreement": {"margin": 0.03, "all methods but RPBE": {"on_each_member's_sign": {"agree": 3, "disagree": 0}, "on_each_pair's_order": {"agree": 2, "disagree": 0, "too_close_to_tell": 1}}, "all methods": {"on_each_member's_sign": {"agree": 3, "disagree": 0}, "on_each_pair's_order": {"agree": 2, "disagree": 0, "too_close_to_tell": 1}}, "HSE06-D3(BJ) against r²SCAN+rVV10": {"on_each_member's_sign": {"agree": 3, "disagree": 0}, "on_each_pair's_order": {"agree": 3, "disagree": 0}, "mean_difference": -0.313, "mean_absolute_difference_as_percent_of_the_mean_size": 58.6, "mean_absolute_difference_in_changes_between_members_as_percent_of_their_mean_size": 114.0}, "rev-vdW-DF2 against r²SCAN+rVV10": {"on_each_member's_sign": {"agree": 3, "disagree": 0}, "on_each_pair's_order": {"agree": 2, "disagree": 0, "too_close_to_tell": 1}, "mean_difference": 0.243, "mean_absolute_difference_as_percent_of_the_mean_size": 42.0, "mean_absolute_difference_in_changes_between_members_as_percent_of_their_mean_size": 86.0}, "RPBE against r²SCAN+rVV10": {"on_each_member's_sign": {"agree": 3, "disagree": 0}, "on_each_pair's_order": {"agree": 2, "disagree": 0, "too_close_to_tell": 1}, "mean_difference": 0.307, "mean_absolute_difference_as_percent_of_the_mean_size": 52.9, "mean_absolute_difference_in_changes_between_members_as_percent_of_their_mean_size": 86.0}}}, {"quantity": "the segregation energy from a deep layer to the lowest site in the second outermost layer of the atoms that it replaces, with any cover left in place, in eV", "methods_and_checks": ["Plane-wave PAW DFT on slabs in the DFT code, with no zero-point terms. The structures were relaxed with r²SCAN+rVV10, and any other method is a single point on those. This sort of step missed our check against measurements. Against 6 measured segregation enthalpies on Si(001) and Ge(001), r²SCAN+rVV10 was off by 0.29 eV on average (53% of their mean size), and too low in 4. On the same structures the error was 0.30 eV (53%) in HSE06-D3(BJ), 0.26 eV (47%) in rev-vdW-DF2, 0.28 eV (51%) in RPBE. Of 9 differences over 0.3 eV between those cases, r²SCAN+rVV10 had the right sign in 8, and was off by 0.39 eV (72%) on average. The references are all one laboratory's, from growth that may not have reached equilibrium, and no compound was checked. RPBE has no dispersion term, so can put a state that dispersion binds, as it does a large adsorbed molecule, far too high. The methods' agreement is therefore also counted without it. "], "members": [{"member": "(000-1), with one top atom in four uncovered", "note": "Its own record lists a doubt. The program warned of one of its states in HSE06-D3(BJ).", "r²SCAN+rVV10": -0.24, "HSE06-D3(BJ)": -0.68, "rev-vdW-DF2": -0.03, "RPBE": -0.03}, {"member": "(0001), with one top atom in four uncovered", "note": "Its own record lists a doubt.", "r²SCAN+rVV10": 0.05, "HSE06-D3(BJ)": 0.07, "rev-vdW-DF2": 0.0, "RPBE": -0.01}, {"member": "(0001)-2×2 with N adatoms", "note": "Its own record lists a doubt.", "r²SCAN+rVV10": -0.54, "HSE06-D3(BJ)": -0.54, "rev-vdW-DF2": -0.52, "RPBE": -0.57}], "agreement": {"margin": 0.03, "all methods but RPBE": {"on_each_member's_sign": {"agree": 1, "disagree": 0, "too_close_to_tell": 2}, "on_each_pair's_order": {"agree": 1, "disagree": 1, "too_close_to_tell": 1}}, "all methods": {"on_each_member's_sign": {"agree": 1, "disagree": 0, "too_close_to_tell": 2}, "on_each_pair's_order": {"agree": 1, "disagree": 1, "too_close_to_tell": 1}}, "HSE06-D3(BJ) against r²SCAN+rVV10": {"on_each_member's_sign": {"agree": 3, "disagree": 0}, "on_each_pair's_order": {"agree": 2, "disagree": 1}, "mean_difference": -0.14, "mean_absolute_difference_as_percent_of_the_mean_size": 55.4, "mean_absolute_difference_in_changes_between_members_as_percent_of_their_mean_size": 78.0}, "rev-vdW-DF2 against r²SCAN+rVV10": {"on_each_member's_sign": {"agree": 1, "disagree": 0, "too_close_to_tell": 2}, "on_each_pair's_order": {"agree": 2, "disagree": 0, "too_close_to_tell": 1}, "mean_difference": 0.06, "mean_absolute_difference_as_percent_of_the_mean_size": 33.7, "mean_absolute_difference_in_changes_between_members_as_percent_of_their_mean_size": 44.1}, "RPBE against r²SCAN+rVV10": {"on_each_member's_sign": {"agree": 1, "disagree": 0, "too_close_to_tell": 2}, "on_each_pair's_order": {"agree": 2, "disagree": 0, "too_close_to_tell": 1}, "mean_difference": 0.04, "mean_absolute_difference_as_percent_of_the_mean_size": 36.1, "mean_absolute_difference_in_changes_between_members_as_percent_of_their_mean_size": 45.8}}}]}